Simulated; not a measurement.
{"formula": "MnSbSe4", "space_group": "C2/m", "property": "relaxed structure and formation energy", "method": {"name": "r²SCAN+rVV10", "program": "dft", "known_error": "On layered crystals in our tests, it missed measured formation enthalpies by 0.08 eV per atom and volumes by 1.9% on average. Its competing phases and elements may have used any of our builds. Put on one zero, their energies agreed within 0.13 meV per atom in nine of ten, but about one magnetic run in fifty ended in another state."}, "notes": ["A learned potential took the relaxation's first steps, and DFT finished it. No distortion of lower symmetry was looked for, except any that an order of spins or orbitals brings, so the crystal may be unstable against one.", "The values with spin–orbit coupling rest on a further run, with no atom moved and the spins started along c. All the others leave it out.", "The hull is built from a list of measured and predicted phases of these elements, in the same method. Most of those were relaxed by a learned potential and then loosely by DFT, which in a few left the potential's cell as it was.", "In our tests the cohesive energies of 22 transition metals missed by 0.4 eV per atom on average, and a compound carries its elements' errors in proportion.", "The states at the Fermi level are averaged over about 0.1 eV.", "A label such as Se1 counts that element's sites, in the structure's order.", "Our list of phases has no other structure of this formula, so none was compared.", "Without a U, r²SCAN+rVV10 can turn an insulating sulfide or selenide with moments into a metal, as r²SCAN did GaV₄S₈ in our tests, though most such metals had no gap in HSE06 either.", "r²SCAN+rVV10 can give a metal moments that are too large, or that the real one lacks, and can choose the wrong order."], "caution": "Some of these results are doubtful; see the notes after them.", "values": {"formation_energy_eV_per_atom": -0.424, "energy_above_hull_meV_per_atom": 39, "cohesive_energy_eV_per_atom": 3.27, "band_gap_eV": 0.0, "states_at_fermi_level_per_eV_per_atom": 0.26, "unenhanced_sommerfeld_coefficient_mJ_per_K2_per_mol_of_atoms": 0.62, "density_g_per_cm3": 5.7, "volume_Å3_per_atom": 23.92, "magnetic_order": "antiferromagnetic", "kind_of_order_is_decided_in_this_method": false, "net_moment_μB_per_formula_unit": 0.0, "formation_energy_with_spin_orbit_eV_per_atom": -0.421, "band_gap_with_spin_orbit_eV": 0.0, "states_at_fermi_level_with_spin_orbit_per_eV_per_atom": 0.27, "dimensions_of_bonding": 2, "is_polar": false, "nearest_neighbours_Å": {"Mn–Se": 2.49, "Sb–Se": 2.73}, "neighbours": {"Mn": "6 Se (2 at 2.49 and 4 at 2.51 Å) [MnSe₆ octahedron, angles 85 to 95°]", "Sb": "6 Se (2 at 2.73 and 4 at 2.74 Å) [SbSe₆ octahedron, angles 83 to 97°]", "Se1": "1 Mn at 2.49 Å and 2 Sb at 2.74 Å", "Se2": "2 Mn at 2.51 Å and 1 Sb at 2.73 Å"}, "shortest_distances_of_other_pairs_Å": {"Mn–Mn": 3.7, "Sb–Sb": 3.7, "Mn–Sb": 3.75}, "lowest_mixture_of_other_formulas": [{"formula": "MnSe2", "space_group": "P-3m1", "share_of_atoms": 0.5, "formation_energy_eV_per_atom": -0.685, "structure_is_by_analogy": true}, {"formula": "SbSe2", "space_group": "C2/m", "share_of_atoms": 0.5, "formation_energy_eV_per_atom": -0.242, "structure_is_by_analogy": true}], "energy_above_that_mixture_meV_per_atom": 39}, "structure": {"cell": {"a": 12.089, "b": 3.7, "c": 6.517, "beta": 99.99}, "sites": [["Mn", "2a", 0, 0, 0], ["Sb", "2d", 0, 0.5, 0.5], ["Se", "4i", 0.129, 0, 0.3413], ["Se", "4i", 0.3804, 0, 0.1043]], "relaxed_in": "r²SCAN+rVV10", "before_relaxation": {"source": "a calculated one from the Alexandria database", "space_group": "C2/m", "cell": {"a": 13.186, "b": 3.726, "c": 6.566, "beta": 98.6}, "sites": [["Mn", "2a", 0, 0, 0], ["Sb", "2d", 0, 0.5, 0.5], ["Se", "4i", 0.1171, 0, 0.3315], ["Se", "4i", 0.3916, 0, 0.1092]]}}, "notes_on_the_results": {"notes": ["Through its 6 Se, Mn shares edges with 2 Mn and 4 Sb. Through its 6 Se, Sb shares edges with 4 Mn and 2 Sb.", "The strongest bonds, judged by their lengths, form layers, and the shortest contact between those is Se–Se at 3.64 Å.", "The formation energy is relative to antiferromagnetic δ-Mn (lower in r²SCAN+rVV10 than its usual form), rhombohedral Sb and trigonal Se.", "The MnSe₂ in the mixture lies 50 meV per atom below a measured form, which is in space group Pa-3 (COD 1010097).", "The magnetic order is undecided, since the lowest states are too close to rank with confidence.", "Its electrons could fill whole bands, but these overlap the next by at least 1.23 eV."]}, "run_times": {"relaxation_and_ground_state": ["The learned potential PET-OMat, first guess at the structure, which DFT may not use (6 atoms): 9 s on 4 vCPUs (AMD EPYC).", "r²SCAN+rVV10 single point (6 atoms, 80 k-points, spin-polarised): 12 s on 4 vCPUs (AMD EPYC).", "r²SCAN+rVV10 single point, 14 runs (spin-polarised, light settings): from 7 s (6 atoms, 288 k-points) to 39 s (24 atoms, 96 k-points) on 16 vCPUs (AMD EPYC), summing to 3.1 min.", "r²SCAN+rVV10 relaxation, 4 runs (spin-polarised): from 14 s (6 atoms, 270 k-points, 2 steps) to 33 s (12 atoms, 320 k-points, 4 steps) on 16 vCPUs (AMD EPYC), summing to 1.7 min.", "r²SCAN+rVV10 single point with band energies (12 atoms, 320 k-points, bands at 232 k-points, spin-polarised): 52 s on 16 vCPUs (AMD EPYC).", "r²SCAN+rVV10 single point with density of states (12 atoms, 70 k-points, 560-point k-mesh for the density of states, spin-polarised): 25 s on 16 vCPUs (AMD EPYC).", "r²SCAN+rVV10+SOC single point with density of states (12 atoms, 70 k-points, 560-point k-mesh for the density of states): 6.9 min on 16 vCPUs (AMD EPYC).", "Together these used 3.5 vCPU-hours."]}}